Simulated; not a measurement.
{"formula": "YCuSe2", "space_group": "P2/m", "property": "point defect", "of": {"defect": "Zr on Y's site", "site": ["Y", "1f", 0, 0.5, 0.5]}, "method": {"name": "HSE06 supercell at one k-point, with the atoms held where r²SCAN left them after a search in PBEsol, and corrected for its size", "program": "VASP 6.6.1, with our DFT code for the band gap and the permittivities, and pydefect 0.10.1 for the correction"}, "notes": ["Charges from +1 to −1 were calculated, in a supercell of 48 atoms whose images lie 9.5 Å apart. There, at one mean-value k-point, away from Γ, VASP relaxed twelve defect structures with PBEsol, and then, with r²SCAN, the best at each charge that the defect held. A relaxation stops, often at its first step in the second functional, once it is predicted to gain under 4 meV more in the first or 8 meV in the second, and that gain is counted. One that runs out of steps may have up to 50 meV left. The size correction (after Kumagai and Oba) uses a static permittivity of 11.6 to 17.1 by axis. Of two sites it is on the one that is lowest at a charge of +1, by 0.45 eV in PBEsol. Its other charges were started only there, and on another site its levels may differ.", "Where Zr has a partly filled d or f shell, its levels are less sure, since its structures and spins come from semilocal functionals, and a hybrid too can misplace such a shell.", "Only the nearest neighbours are listed, so longer bonds may be left out.", "The remaining notes are on the crystal's structure and ground state.", "r²SCAN puts Cu's and Ag's filled d levels too high, so such a compound's gap is typically 0.6 to 1.1 eV too narrow, and can close."], "caution": "Some of these results are doubtful; see the notes after them.", "structure": {"cell": {"a": 6.448, "b": 4.07, "c": 7.048, "beta": 91.22}, "sites": [["Y", "1a", 0, 0, 0], ["Y", "1f", 0, 0.5, 0.5], ["Cu", "2m", 0.3663, 0, 0.3397], ["Se", "2m", 0.2532, 0, 0.6718], ["Se", "2n", 0.2557, 0.5, 0.1711]], "relaxed_in": "r²SCAN", "starting_structure": "a calculated one from the Alexandria database"}, "values": {"host_band_gap_eV": 1.61, "stable_charges": [1, 0], "transition_levels": [{"charges": "+1/0", "above_valence_band_eV": 1.33, "below_conduction_band_eV": 0.28}]}, "ground_state": {"method": "r²SCAN", "program": "our DFT code", "energy_above_hull_meV_per_atom": 7, "magnetic_order": "none"}, "notes_on_the_results": {"notes": ["VASP then ran HSE06 on three of the defect's structures and on the perfect cell, with the atoms held. Those are the states that were stable in r²SCAN or might become so, with any other spin that lay lowest in PBEsol but that neither of the two could hold, and the hybrid hasn't tested any other charge. The valence-band top is the perfect cell's highest level, moved by r²SCAN's step from its k-point to the true top, and the gap of 1.6 eV is HSE06's by our DFT code.", "As the Fermi level rises through the gap, the defect's charge goes from +1 to 0. (+1/0) lies 1.33 eV above the valence-band top and 0.28 eV below the conduction-band bottom. No negative state was found to be stable in the gap (though the crossing (0/−1) lies only 0.29 eV inside the conduction band).", "Counting from the valence-band top, the study from r²SCAN's energies, in the same gap, has (+1/0) at 1.45 eV.", "At a charge of +1, it has 6 Se at 2.75 to 2.78 Å and 4 Cu at 3.34 Å, where Y had 6 Se at 2.87 Å and 4 Cu at 3.33 Å. At a charge of 0, with one unpaired electron and 74% of the atoms' spin on one Zr, it has 6 Se at 2.77 to 2.81 Å and 4 Cu at 3.31 to 3.35 Å, where Y had 6 Se at 2.87 Å and 4 Cu at 3.33 Å.", "Another form of this crystal is 4 meV per atom lower, so this one may be unstable to a distortion that this supercell can't hold."], "on_the_method": {"known_error": "Twenty donors' levels were 0.13 eV from measured ones on average, but the eight deeper than 0.1 eV were 0.3 off and the worst 1.2."}}, "run_times": {"this_property": ["Our DFT code, r²SCAN single point (8 atoms, 48 k-points): 9 s on 4 vCPUs (Intel Xeon).", "Our DFT code, HSE06 single point with band energies (8 atoms, 105 k-points, bands at 3 k-points): 3.4 min on 16 vCPUs (Intel Xeon).", "Our DFT code, r²SCAN single point with band energies (8 atoms, 96 k-points, bands at 4 k-points): 24 s on 4 vCPUs (Intel Xeon).", "Our DFT code, r²SCAN DFPT Γ-point phonons, permittivity and Born charges with their ground state (8 atoms, 128 k-points, 432-point k-mesh for the density and further k-points of its own for the field's response): 4.1 min on 16 vCPUs (Intel Xeon).", "pydefect, finite-size charge corrections, 15 runs: 2 to 3 s each on 4 vCPUs (AMD EPYC), summing to 42 s.", "Its runs, timed or not, include those on the perfect crystal, and the semilocal search for the defect's structures."]}}